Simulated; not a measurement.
{"formula": "Cu2Te2O5Cl2", "space_group": "P-4", "property": "band gap and magnetic moments under pressure", "method": {"name": "r²SCAN, from cells of slightly less and more volume with the shape and atoms relaxed, at 0 K", "program": "dft", "known_error": "In our tests of r²SCAN on nine mostly stiff crystals without moments, the gap's dE/d ln V was on average 1.0 eV from the measured one and its dE/dP 7 meV per GPa, though a soft crystal's error per GPa can be many times that, and those tests say nothing of a magnet's slopes."}, "notes": ["The slopes leave out spin–orbit coupling, which can change them.", "The remaining notes are on the crystal's structure and ground state.", "r²SCAN can choose the wrong magnetic order, or give one to a crystal that really has none."], "caution": "Some of these results are doubtful; see the notes after them.", "structure": {"cell": {"a": 7.695, "c": 6.322}, "sites": [["Cu", "4h", 0.0419, 0.2286, 0.1543], ["Te", "4h", 0.1454, 0.3256, 0.6391], ["Cl", "4h", 0.2698, 0.4044, 0.1845], ["O", "2g", 0, 0.5, 0.7733], ["O", "4h", 0.0302, 0.7331, 0.4442], ["O", "4h", 0.0799, 0.1678, 0.8579]], "relaxed_in": "r²SCAN", "starting_structure": "a measured one from the Crystallography Open Database"}, "values": {"gap_slope_with_pressure_meV_per_GPa": -2.5, "gap_slope_with_log_volume_eV": 0.06, "least_direct_gap_slope_with_log_volume_eV": -0.27, "log_moment_slope_with_log_volume": 0.13, "hydrostatic_bulk_modulus_GPa": 25.5}, "ground_state": {"method": "r²SCAN", "program": "dft", "energy_above_hull_meV_per_atom": 0, "band_gap_eV": 1.52, "band_gap_with_spin_orbit_eV": 1.51, "magnetic_order": "antiferromagnetic"}, "notes_on_the_results": {"notes": ["With 2% less and more volume (steps of 0.02 in ln V), and the shape and atoms relaxed, in the same magnetic order, the pressure changes by +0.56 and −0.46 GPa, which is a bulk modulus of 25.5 GPa. Each 1% of volume changes a by 0.46% and c by 0.08%.", "The r²SCAN gap changes by −4 meV when squeezed and by −1 meV when stretched, so dE/d ln V is 0.06 eV and dE/dP is −2.5 meV per GPa. The two sides differ, so that slope is rough.", "The least direct gap changes by +2 meV when squeezed and by −8 meV when stretched, so its dE/d ln V is −0.27 eV and its dE/dP is 10.5 meV per GPa. The two sides differ, so that slope is rough.", "The integral of the spin density's size, which is 0.18 μB per atom, changes by −0.26% when squeezed and by +0.24% when stretched, so d ln m/d ln V is 0.13.", "A slope of under 1 eV in the volume is within the method's error, so even its sign is unsure.", "The remaining notes are on the crystal's structure and ground state.", "Without a U, the gap in r²SCAN of a compound with moments on an open d shell can be several times too narrow."]}, "run_times": {"this_property": ["r²SCAN relaxation in a fixed cell, 5 runs (44 atoms, 4×4×4 k-mesh, spin-polarised): from 58 s (4 steps) to 2.1 min (6 steps) on 16 vCPUs (AMD EPYC), summing to 8.0 min.", "r²SCAN single point with band energies, 3 runs (44 atoms, 4×4×4 k-mesh, spin-polarised): from 79 s to 1.8 min (both of those: bands at 30 k-points) on 16 vCPUs (AMD EPYC), summing to 4.6 min.", "Together these used 3.4 vCPU-hours."]}}